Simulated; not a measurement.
{"formula": "Y3Cu2Zn", "space_group": "P4/mmm", "property": "relaxed structure and formation energy", "method": {"name": "r²SCAN", "program": "dft", "known_error": "On alloys and other crystals with few anions or none in our tests, it missed measured formation enthalpies by 0.05 eV per atom and volumes by 1.5% on average. Its competing phases and elements may have used any of our builds. Put on one zero, their energies agreed within 0.13 meV per atom in nine of ten, but about one magnetic run in fifty ended in another state."}, "notes": ["A learned potential took the relaxation's first steps, and DFT finished it. No distortion of lower symmetry was looked for, except any that an order of spins or orbitals brings, so the crystal may be unstable against one.", "The hull is built from a list of measured and predicted phases of these elements, in the same method. Most of those were relaxed by a learned potential and then loosely by DFT, which in a few left the potential's cell as it was.", "In our tests the cohesive energies of 22 transition metals missed by 0.4 eV per atom on average, and a compound carries its elements' errors in proportion.", "The states at the Fermi level are averaged over about 0.1 eV.", "A label such as Y1 counts that element's sites, in the structure's order.", "The formation energy is relative to hcp Y (ferromagnetic in r²SCAN, unlike the real metal; the moments lower that metal by about 40 meV per Y atom), fcc Cu and hcp Zn.", "Our list of phases has no other structure of this formula, so none was compared."], "structure": {"cell": {"a": 3.492, "c": 10.508}, "sites": [["Y", "1a", 0, 0, 0], ["Y", "2g", 0, 0, 0.3273], ["Cu", "2h", 0.5, 0.5, 0.1664], ["Zn", "1d", 0.5, 0.5, 0.5]], "relaxed_in": "r²SCAN", "before_relaxation": {"source": "a calculated one from the Alexandria database", "space_group": "P4/mmm", "cell": {"a": 3.512, "c": 10.559}, "sites": [["Y", "1a", 0, 0, 0], ["Y", "2g", 0, 0, 0.3286], ["Cu", "2h", 0.5, 0.5, 0.1669], ["Zn", "1d", 0.5, 0.5, 0.5]]}}, "values": {"formation_energy_eV_per_atom": -0.277, "energy_above_hull_meV_per_atom": 13, "cohesive_energy_eV_per_atom": 3.88, "band_gap_eV": 0.0, "states_at_fermi_level_per_eV_per_atom": 0.6, "unenhanced_sommerfeld_coefficient_mJ_per_K2_per_mol_of_atoms": 1.4, "density_g_per_cm3": 5.95, "volume_Å3_per_atom": 21.35, "magnetic_order": "none", "dimensions_of_bonding": 3, "is_polar": false, "nearest_neighbours_Å": {"Y–Cu": 2.99, "Y–Zn": 3.06}, "neighbours": {"Y1": "8 Cu at 3.03 Å and 6 Y (2 at 3.44 and 4 at 3.49 Å)", "Y2": "4 Cu at 2.99 Å, 4 Zn at 3.06 Å and 6 Y (1 at 3.44, 4 at 3.49 and 1 at 3.63 Å)", "Cu": "8 Y (4 at 2.99 and 4 at 3.03 Å), 5 Cu (4 at 3.49 and 1 at 3.50 Å) and 1 Zn at 3.51 Å", "Zn": "8 Y at 3.06 Å"}, "shortest_distances_of_other_pairs_Å": {"Zn–Zn": 3.49}, "lowest_mixture_of_other_formulas": [{"formula": "YCu", "space_group": "Pnma", "share_of_atoms": 0.667, "formation_energy_eV_per_atom": -0.242, "structure_is_from": "the Materials Project"}, {"formula": "YZn", "space_group": "Pm-3m", "share_of_atoms": 0.333, "formation_energy_eV_per_atom": -0.385, "structure_is_from": "the Materials Project"}], "energy_above_that_mixture_meV_per_atom": 13}, "notes_on_the_results": {"notes": ["The relaxed crystal is itself among the listed phases, one from Alexandria.", "No lower state came from starting with parallel or opposed spins."]}, "run_times": {"relaxation_and_ground_state": ["The learned potential PET-MAD, first guess at the structure, which DFT may not use (6 atoms): 10 s on 4 vCPUs (AMD EPYC).", "r²SCAN single point, 12 runs: from 7 s (6 atoms, 256 k-points, light settings) to 19 s (12 atoms, 128 k-points, spin-polarised, light settings) on 4 vCPUs, summing to 2.6 min.", "r²SCAN relaxation (6 atoms, 288 k-points, 4 steps): 13 s on 4 vCPUs (AMD EPYC).", "r²SCAN relaxation (6 atoms, 726 k-points, 4 steps): 8 s on 16 vCPUs (AMD EPYC).", "r²SCAN single point with band energies (6 atoms, 384 k-points, bands at 164 k-points): 16 s on 4 vCPUs (AMD EPYC).", "Together these used 15 vCPU-minutes."]}}